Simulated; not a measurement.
{"formula": "Ag4SeS", "space_group": "I4_1md", "property": "spin–orbit splittings at the band edges", "method": {"name": "r²SCAN with spin–orbit coupling", "program": "dft", "known_error": "In our tests on 11 semiconductors with no atom heavier than tellurium, r²SCAN's split-off energies were typically 5% under the measured ones (in Carrier and Wei, arXiv:cond-mat/0403409), while its gaps are usually too narrow, and its spin splittings have had only one test against measurement (Sakano et al., arXiv:1205.3005)."}, "notes": ["The bands, and so the gap, were made self-consistent with spin–orbit coupling, with no atom moved.", "The remaining notes are on the crystal's structure and ground state.", "r²SCAN+rVV10 puts Cu's and Ag's filled d levels too high, so such a compound's gap is typically 0.6 to 1.1 eV too narrow, and can close."], "caution": "The crystal's structure or ground state is in some doubt; see the notes after the results.", "structure": {"cell": {"a": 5.972, "c": 15.477}, "sites": [["Ag", "8b", 0, 0.2519, 0], ["Ag", "8b", 0, 0.2479, 0.4261], ["Se", "4a", 0, 0, 0.8753], ["S", "4a", 0, 0, 0.3009]], "relaxed_in": "r²SCAN+rVV10", "starting_structure": "a calculated one from the Alexandria database"}, "values": {"r²SCAN_gap_without_the_coupling_eV": 0.33, "r²SCAN_gap_with_the_coupling_eV": 0.31, "valence_top_at": "Γ", "conduction_bottom_at": "Γ", "valence_spin_splitting_meV": 0, "valence_spin_splitting_coefficient_α_eV_Å": "under 0.05", "conduction_spin_splitting_meV": 0, "conduction_spin_splitting_coefficient_α_eV_Å": "under 0.05"}, "ground_state": {"method": "r²SCAN+rVV10", "program": "dft", "energy_above_hull_meV_per_atom": 125, "magnetic_order": "none"}, "notes_on_the_results": {"notes": ["Without the coupling, neither edge is a threefold level that lies clear of the other bands, so no split-off energy is given.", "Spins at the valence edge: the band's two branches lie within 1 meV of each other. Near Γ they have no splitting that is linear in k, or one with a coefficient under 0.05 eV Å.", "Spins at the conduction edge: the band's two branches lie within 1 meV of each other. Near Γ they have no splitting that is linear in k, or one with a coefficient under 0.05 eV Å. The fit gives about 0.006, which is too small to be resolved here.", "The remaining notes are on the crystal's structure and ground state.", "The crystal's relaxation moved far from the starting structure.", "Another structure of this formula, one from OQMD in space group P2, lies 88 meV per atom below the crystal."]}, "run_times": {"this_property": ["r²SCAN single point, 2 runs (12 atoms): 4 s (32 k-points) and 16 s (147 k-points) on 4 vCPUs (AMD EPYC).", "r²SCAN single point with band energies (12 atoms, 100 k-points, bands at 58 k-points): 10 s on 16 vCPUs (AMD EPYC).", "r²SCAN single point with band energies (12 atoms, 100 k-points, bands at 3 k-points): 16 s on 4 vCPUs (AMD EPYC).", "r²SCAN+SOC single point with band energies (12 atoms, 75 k-points, with a search for the band edges over many further k-points): 30 s on 16 vCPUs (AMD EPYC).", "Together these used 13 vCPU-minutes."]}}